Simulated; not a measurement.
{"formula": "Cs5U2S4AtCl8", "space_group": "Immm", "property": "orbital make-up of the electronic states", "method": {"name": "r²SCAN+rVV10, with Löwdin's projections of the states", "program": "our DFT code", "known_error": "In our tests on 61 crystals, our DFT code and VASP agreed within 0.05 eV on a centre and 1 point on a share nine times in ten, but another choice of orbitals often changes a share by 10 to 60% of itself, and typically moves a centre by 0.1 eV, or by 0.3 for an early metal's d and 0.7 for a metal's p."}, "notes": ["Our DFT code projects the states on free atoms' orbitals, made orthogonal by Löwdin's method, and our own script averages over energy, so counts and shares are approximate.", "A shell's centre is the mean energy of the middle 80% of its filled states, over all its element's atoms, and its marks are the means around their 10% and 90% points. Its count includes its share of the bonds, so a formally empty shell has one too.", "In reality the 5f states of U are much changed by spin–orbit coupling and by correlation, which are left out, so their figures are only a rough guide.", "The shares of the highest filled and the lowest empty state are means over any states that are degenerate with them. Those within 0.3 eV can differ, since a flatter band nearby can outweigh that state.", "The rest of the states lies in shells that aren't named, such as most elements' outer s, or in no orbital, as between the atoms. Most metals' empty p shells aren't projected on, so their neighbours' counts and shares take in part of that weight.", "The empty d shell of Cs isn't projected on, so the other atoms' shares take in part of that weight.", "The d shell of U is wide enough to take in part of the neighbours' states, so its weight in the filled states can be too high.", "These states are calculated without spin–orbit coupling, which would split At 6p and Cs 5p.", "The remaining notes are on the crystal's structure and ground state.", "Nearly all the compounds of At from which the hull is built are copies of like elements' compounds, so a missing competing phase is likelier than usual.", "Spin–orbit coupling, left out unless a result names it, is strong in At. In our r²SCAN tests it raised four astatides' formation energies by 0.2 eV per At atom, lowered KAtF₄'s by as much, and narrowed the astatides' gaps by up to 0.9 eV.", "A partly filled 5f shell has several states in r²SCAN, and a calculation can end in one that is up to 0.1 eV per atom above the lowest, with another gap and another ranking of the magnetic orders.", "The ground state's moments on uranium are the spins alone, without the orbital moments that spin–orbit coupling brings. The real moments on uranium, and their order, may be quite different, or they may vanish.", "r²SCAN puts the filled 5f levels of uranium too high and the empty ones too low, so the real gap may be much wider than r²SCAN's, as it was by 1.5 to 2 eV in our tests of three dioxides.", "With spin–orbit coupling a gap in r²SCAN+rVV10 is usually too narrow, so it needn't be nearer the real one than the gap without.", "r²SCAN+rVV10 can choose the wrong magnetic order, or give one to a crystal that really has none."], "values": {"filled_shells": {"Cs 5p": {"electrons_per_atom": 6.0, "centre_eV": -8.07, "lower_mark_eV": -8.2, "upper_mark_eV": -7.8}, "U 6d": {"electrons_per_atom": 2.3, "centre_eV": null, "lower_mark_eV": null, "upper_mark_eV": -2.2}, "U 5f": {"electrons_per_atom": 2.8, "centre_eV": -0.88, "lower_mark_eV": -3.3, "upper_mark_eV": 0.0}, "S 3p": {"electrons_per_atom": 4.2, "centre_eV": -3.45, "lower_mark_eV": null, "upper_mark_eV": -1.2}, "At 6p": {"electrons_per_atom": 5.7, "centre_eV": -1.44, "lower_mark_eV": -1.7, "upper_mark_eV": -1.3}, "Cl 3p": {"electrons_per_atom": 5.5, "centre_eV": -3.25, "lower_mark_eV": -4.2, "upper_mark_eV": -2.6}}, "shares_within_0.3_eV_of_the_valence_band_top_percent": {"U 5f": 85, "S 3p": 7, "Cl 3p": 5, "U 6d": 2, "the rest": 1}, "shares_within_0.3_eV_of_the_conduction_band_bottom_percent": {"U 5f": 87, "Cl 3p": 5, "S 3p": 4, "U 6d": 2, "the rest": 2}, "shares_of_the_highest_filled_state_percent": {"U 5f": 79, "S 3p": 12, "Cl 3p": 6, "U 6d": 2, "the rest": 1}, "shares_of_the_lowest_empty_state_percent": {"U 5f": 89, "Cl 3p": 5, "U 6d": 2, "S 3p": 2, "the rest": 2}}, "structure": {"cell": {"a": 7.477, "b": 10.461, "c": 17.375}, "sites": [["Cs", "2a", 0, 0, 0], ["Cs", "8l", 0, 0.259, 0.3359], ["U", "4j", 0.5, 0, 0.391], ["S", "8n", 0.2408, 0.4009, 0], ["At", "2b", 0, 0.5, 0.5], ["Cl", "8l", 0, 0.2406, 0.1396], ["Cl", "8m", 0.2572, 0, 0.2785]], "relaxed_in": "r²SCAN+rVV10", "starting_structure": "a guess, made by putting other elements into another crystal's structure, with its cell estimated from like compounds, by learned potentials and a fit to DFT's volumes"}, "ground_state": {"method": "r²SCAN+rVV10", "program": "our DFT code", "energy_above_hull_meV_per_atom": 0, "magnetic_order": "antiferromagnetic"}, "notes_on_the_results": {"notes": ["Part of U 6d lies far down, among the s bands, which pull its lower mark down to −15.5 eV, and can pull its centre too, which comes out at −5.84 eV, so neither is given as a value.", "Part of S 3p lies far down, among the s bands, which pull its lower mark down to −6.0 eV, so that isn't given as a value.", "Energies are from the valence-band top, and states are counted down to −12 eV, or −17 for Cs 5p, U 6d, S 3p, At 6p and Cl 3p. A shell may have gaps between its marks, so its centre is a mean and needn't be a level. Weight in a distant band can pull a mark far out, and the centre too.", "The highest energy at which Cs 5p holds most of the states is −7.92 eV, and the next band begins 2.65 eV above that.", "The remaining notes are on the crystal's structure and ground state.", "Against the structure on which the magnetic orders were first compared, the lowest one's relaxation shifts atoms by up to 0.07 Å."]}, "run_times": {"this_property": ["Our DFT code, r²SCAN+rVV10 single point with density of states (20 atoms, 5×5×5 k-mesh, 8×8×8 k-mesh for the density of states, spin-polarised): 8.8 min on 16 vCPUs (Intel Xeon)."]}}